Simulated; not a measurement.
{"material": "amorphous P₉Se₉₁", "nominal_atomic_percent": {"P": 9.0, "Se": 91.0}, "how_its_cells_were_made": "A learned potential (a NEP) cooled 6 melts of about 100 atoms (starting temperature 1200 K) at 0.7 K/ps, under 0.3 GPa, and another, PET-MAD, annealed them. VASP, in r²SCAN+rVV10 without spin, then relaxed each glass's atoms and volume at 0 K. The melts were cooled under a load, which was chosen to bring six trial glasses near their measured densities. So fast a quench leaves more disorder than a real glass has, and the composition may really crystallise or unmix.", "cell": "Number 5 of 6. One cell's values scatter about the glass's.", "atoms_in_the_cell": {"P": 10, "Se": 93}, "structure": {"method": "A learned potential's quench, last relaxed in r²SCAN+rVV10 by our DFT code.", "cubic_cell_side_angstrom": 14.655, "positions_angstrom": {"P": [[13.97, 2.65, 9.49], [0.21, 0.53, 8.46], [11.05, 14.41, 0.32], [11.23, 9.19, 6.07], [2.73, 3.25, 9.47], [7.01, 5.5, 9.32], [8.06, 5.0, 12.56], [14.53, 9.14, 6.11], [12.01, 1.14, 6.73], [5.37, 7.46, 4.42]], "Se": [[1.09, 0.45, 1.33], [10.19, 0.57, 3.62], [3.82, 9.77, 14.11], [3.77, 4.7, 13.31], [0.34, 10.84, 2.28], [5.86, 6.07, 2.71], [8.08, 7.34, 10.28], [6.54, 6.42, 13.62], [8.91, 14.26, 14.18], [5.15, 1.25, 7.62], [4.45, 3.17, 0.35], [4.32, 1.75, 3.67], [2.47, 0.37, 4.37], [7.09, 11.97, 3.09], [6.15, 2.01, 13.95], [14.09, 13.96, 4.62], [10.32, 6.58, 0.07], [4.13, 5.33, 7.11], [9.0, 4.02, 2.87], [12.5, 5.93, 0.86], [1.49, 8.91, 2.75], [2.6, 13.23, 13.15], [9.99, 3.65, 4.97], [4.71, 9.13, 3.15], [7.87, 0.61, 4.21], [2.39, 10.93, 12.69], [9.67, 7.26, 2.2], [9.9, 9.6, 2.27], [6.89, 3.89, 10.95], [5.22, 13.71, 8.48], [1.56, 10.65, 5.86], [9.58, 9.0, 7.64], [2.89, 1.86, 7.67], [5.62, 7.47, 11.74], [6.44, 10.09, 6.21], [12.7, 10.04, 1.91], [0.6, 14.33, 13.84], [7.76, 4.67, 7.55], [8.16, 10.36, 11.75], [4.81, 6.25, 9.25], [7.25, 9.72, 2.54], [1.2, 13.95, 9.88], [10.21, 10.97, 5.04], [11.96, 10.07, 10.82], [13.82, 13.96, 2.33], [12.1, 2.89, 8.2], [10.59, 13.33, 2.31], [13.19, 5.27, 5.9], [9.43, 0.66, 12.12], [7.15, 7.87, 5.81], [3.35, 3.74, 4.35], [13.69, 1.6, 5.21], [13.25, 4.29, 11.05], [5.81, 12.99, 1.42], [5.9, 10.83, 11.99], [2.39, 4.79, 2.44], [0.09, 4.51, 2.67], [0.53, 8.24, 13.81], [13.56, 11.92, 10.5], [10.44, 12.54, 6.84], [3.51, 7.05, 5.63], [12.92, 14.14, 8.0], [5.88, 10.17, 8.48], [8.84, 10.14, 14.03], [2.4, 8.07, 0.67], [10.18, 7.19, 9.09], [2.26, 11.25, 8.03], [0.78, 4.15, 8.6], [10.89, 5.66, 5.8], [11.43, 1.94, 1.02], [14.19, 6.36, 4.08], [1.66, 3.9, 12.67], [3.65, 12.24, 2.09], [12.52, 10.09, 14.19], [10.71, 11.56, 13.92], [3.65, 9.46, 8.69], [0.78, 7.82, 7.78], [13.42, 8.28, 10.89], [11.66, 3.21, 12.3], [1.96, 1.99, 11.25], [6.74, 4.04, 3.53], [3.57, 12.98, 4.31], [8.22, 13.15, 7.3], [8.18, 0.71, 6.52], [13.07, 2.29, 14.04], [5.78, 13.24, 12.26], [14.12, 6.13, 13.87], [12.91, 10.33, 7.17], [12.58, 13.61, 11.74], [10.37, 13.76, 10.68], [13.43, 7.18, 8.79], [6.75, 13.95, 10.28], [8.12, 3.33, 14.13]]}}, "density": {"method": "The volume that VASP's r²SCAN+rVV10 gave after the learned potential's quench.", "known_error": "It was about 4% under the measured density in 32 chalcogenide glasses and films.", "g_per_cm3": 4.04}, "thermal_conductivity": {"method": "Calculated by the harmonic theory of Allen and Feldman, in r²SCAN+rVV10 without spin, by our plane-wave PAW DFT code. That relaxed the cell's atoms again at its volume, to 0.003 eV/Å, and found its force constants by perturbation theory, at 300 eV and Γ. They were interpolated to 4×4×4 wavevectors. The long-ranged forces of the Born charges are left out in this cell, and the levels there are smeared by 0.05 eV. A mode's diffusivity sums its couplings to the others by the heat flux, and we gave that sum's delta function a Gaussian's standard deviation of 0.35 meV, which is four spacings of the lower half of the modes. The modes have Bose–Einstein statistics, and the structure is frozen at every temperature. Anharmonicity, the long free paths of sound waves, any electrons' heat and a film's interfaces are left out.", "known_error": "It usually reads low, and it failed its check on changes. For about 35 chalcogenide glasses and films at room temperature, it gave a median of about 0.75 of the measured value, and 0.6 to 1.15 for eight in ten. Most bulk selenides read about 0.7, as did Ge₂Sb₂Te₅, the best-measured film, while one laboratory's films and two Te-rich glasses mostly read high. It followed the changes among bulk Ge–Ga–Se glasses, but among like tellurides it did worse than assuming none. Other temperatures are unchecked, and many such glasses soften or crystallise below 600 K.", "cautions": ["Some of these results are doubtful; see the notes after them."], "at_300_k_w_per_m_k": 0.138, "along_x_y_and_z_at_300_k_w_per_m_k": [0.171, 0.116, 0.127], "by_temperature_w_per_m_k": {"100 K": 0.129, "150 K": 0.134, "200 K": 0.136, "250 K": 0.137, "300 K": 0.138, "400 K": 0.138, "500 K": 0.139, "600 K": 0.139}, "notes_on_the_results": {"cautions": ["In this cell, some interpolated modes away from Γ are imaginary, and are left out.", "Its response to a field was very uneven, or off by over 10% by the program's estimate, so it was run again without the field."]}}, "run_times": ["r²SCAN+rVV10 relaxation, perturbation theory with a field and Allen–Feldman sums in our DFT code (103 atoms): 1,183 s on 16 vCPUs (AMD EPYC).", "r²SCAN+rVV10 relaxation, perturbation theory and Allen–Feldman sums in our DFT code (103 atoms): 1,161 s on 16 vCPUs (AMD EPYC)."]}